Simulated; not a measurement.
{"material": "amorphous Al₆₀La₂₄Ca₁₆ oxide", "nominal_atomic_percent": {"Al": 24.79, "Ca": 6.61, "La": 9.92, "O": 58.68}, "how_its_cells_were_made": "The learned potential PET-MAD-S 1.6 cooled 6 melts of about 101 atoms (starting temperature 3200 to 3900 K) at 70 to 86 K/ps, with its pressure corrected to DFT's, to 45% of their starting temperature, and then to 300 K in a few ps. VASP, in r²SCAN+rVV10 without spin, then relaxed each glass's atoms and volume at 0 K. Springs kept the hot anions from pairing. So fast a quench leaves more disorder than a real glass has, and the composition may really crystallise or unmix.", "cell": "Number 1 of 6. One cell's values scatter about the glass's.", "atoms_in_the_cell": {"Al": 24, "Ca": 7, "La": 10, "O": 58}, "structure": {"method": "A learned potential's quench, last relaxed in r²SCAN+rVV10 by our DFT code.", "cubic_cell_side_angstrom": 11.115, "positions_angstrom": {"Al": [[5.17, 1.11, 9.08], [2.33, 1.49, 7.96], [9.81, 3.31, 1.84], [10.96, 6.36, 9.15], [1.88, 4.28, 6.18], [6.43, 9.66, 8.27], [7.88, 5.1, 4.85], [10.42, 4.52, 4.51], [0.01, 11.05, 6.54], [5.77, 5.24, 7.01], [9.68, 4.54, 10.69], [3.47, 6.68, 5.9], [6.09, 10.96, 1.35], [4.88, 4.56, 4.32], [4.92, 1.92, 3.15], [6.26, 8.08, 6.0], [6.45, 4.18, 9.89], [10.87, 10.51, 3.36], [1.32, 3.59, 9.17], [7.87, 1.13, 3.38], [9.15, 8.42, 7.41], [8.97, 1.96, 6.11], [9.23, 10.65, 0.85], [4.34, 9.71, 10.55]], "Ca": [[7.52, 8.55, 10.87], [0.31, 7.44, 5.13], [1.78, 1.67, 3.72], [0.81, 1.23, 0.4], [6.82, 3.86, 1.97], [1.67, 9.01, 8.17], [9.1, 4.64, 7.58]], "La": [[1.75, 8.53, 1.44], [9.7, 6.89, 1.86], [3.81, 9.82, 4.86], [3.55, 6.4, 9.79], [5.11, 7.3, 2.38], [3.87, 2.8, 0.16], [8.48, 1.4, 9.37], [8.05, 9.14, 3.77], [2.15, 4.84, 2.57], [5.92, 1.65, 6.15]], "O": [[0.28, 0.24, 4.82], [6.73, 10.9, 2.99], [5.78, 8.41, 4.35], [5.63, 9.57, 6.71], [1.83, 1.91, 9.63], [6.49, 5.22, 3.8], [10.62, 9.37, 6.95], [1.64, 3.07, 7.45], [3.97, 0.99, 4.28], [2.88, 5.47, 6.97], [7.52, 10.87, 0.29], [9.1, 3.6, 5.28], [3.82, 6.01, 4.27], [7.4, 7.72, 1.98], [4.29, 0.32, 10.32], [10.1, 1.21, 7.21], [8.27, 0.76, 5.07], [5.48, 8.85, 9.5], [2.22, 2.54, 1.67], [10.1, 6.28, 10.68], [5.12, 6.86, 6.58], [0.77, 6.67, 2.76], [10.59, 3.15, 0.27], [6.0, 2.48, 9.76], [6.46, 2.26, 3.92], [1.0, 10.81, 2.17], [8.01, 8.24, 6.03], [7.41, 5.51, 6.46], [4.5, 3.64, 2.85], [2.78, 8.99, 10.37], [10.91, 4.5, 9.07], [9.86, 6.87, 7.87], [9.33, 11.07, 2.62], [2.36, 3.62, 4.65], [9.31, 5.89, 4.17], [2.48, 8.14, 6.0], [0.36, 5.12, 5.74], [10.98, 3.66, 3.11], [8.06, 9.09, 8.62], [5.19, 3.96, 5.94], [4.08, 1.46, 7.76], [8.24, 4.05, 9.74], [5.64, 5.16, 8.71], [8.89, 4.73, 1.27], [6.54, 0.29, 8.4], [5.29, 1.41, 1.52], [7.78, 2.54, 7.27], [1.4, 7.04, 9.1], [3.28, 8.78, 3.02], [2.51, 4.44, 10.11], [10.02, 0.44, 10.72], [10.43, 8.86, 3.73], [5.63, 4.64, 0.24], [5.19, 9.49, 0.98], [9.61, 8.96, 0.76], [8.48, 2.32, 2.25], [3.24, 6.6, 1.03], [1.63, 0.04, 7.29]]}}, "density": {"method": "The volume that VASP's r²SCAN+rVV10 gave after the learned potential's quench.", "known_error": "It was 4% from the measured density (root mean square) in 45 oxide glasses and dense films.", "g_per_cm3": 3.92}, "thermal_conductivity": {"method": "Calculated by the harmonic theory of Allen and Feldman, in r²SCAN+rVV10 without spin, by our plane-wave PAW DFT code. That relaxed the cell's atoms again at its volume, to 0.003 eV/Å, and found its force constants by perturbation theory, at 500 eV and Γ. They were interpolated to 4×4×4 wavevectors, with the long-ranged forces of the Born charges. A mode's diffusivity sums its couplings to the others by the heat flux, and we gave that sum's delta function a Gaussian's standard deviation of 1.2 meV, which is four spacings of the lower half of the modes. The modes have Bose–Einstein statistics, and the structure is frozen at every temperature. Anharmonicity, the long free paths of sound waves, any electrons' heat and a film's interfaces are left out.", "known_error": "It usually reads low, and it failed its check on films. For about 55 bulk oxide glasses at room temperature, it gave a median 0.8 of the measured value, and 0.65 to 1.1 for eight in ten. About a quarter of those were measured as diffusivities, which we multiplied by our own heat capacities. For 19 oxide and nitride films the median was 0.8 too, but that range was 0.5 to 1.6, and it predicted the changes between one laboratory's films no better than assuming none. In–Zn and In–Ga–Zn oxides read 0.45 to 0.75, and no oxide of Hf or Zr could be checked. Other temperatures are nearly unchecked, and the cold values can be much lower still, as Si₃N₄'s was at 100 K.", "at_300_k_w_per_m_k": 0.874, "along_x_y_and_z_at_300_k_w_per_m_k": [0.921, 0.862, 0.84], "by_temperature_w_per_m_k": {"100 K": 0.427, "150 K": 0.605, "200 K": 0.727, "250 K": 0.813, "300 K": 0.874, "400 K": 0.951, "500 K": 0.995, "600 K": 1.02}}, "dielectric_response": {"method": "Perturbation theory in r²SCAN+rVV10 by our DFT code, on a shifted 2×2×2 mesh, with the ions' part from the harmonic modes at Γ. One soft mode can dominate that part in a cell.", "known_error": "These weren't themselves checked against measurements. In 356 oxide cells both constants were a median 2% above those of a method in VASP, whose static constant erred by about 25% against measured oxides. That one was 1.6 to 1.8 times too high for five of nine films with much La or Zr, and only 0.4 to 0.6 of the four highest measured constants, those of Nb₂O₅, SrTa₂O₆, LaLuO₃ and a bismuth borate.", "electronic_dielectric_constant": 3.15, "static_dielectric_constant": 12.8, "mean_born_charges_e": {"Al": 2.58, "Ca": 2.39, "La": 3.88, "O": -2.02}}, "run_times": ["r²SCAN+rVV10 relaxation, perturbation theory with a field and Allen–Feldman sums in our DFT code (99 atoms): 496 s on 16 vCPUs (AMD EPYC)."]}